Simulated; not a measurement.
{"defect": "Al in place of Hf", "place": "3.4 Å from the electrode's outer plane at interface 1, in the monoclinic HfO₂", "stack": "monoclinic HfO₂(010) between TiN(001) electrodes with 7.5 more O per nm²", "series": ["Al in place of the oxide's cation, in a stack of monoclinic HfO₂(010) between TiN(001) electrodes with 7.5 more O per nm², by its depth", "Impurities in place of the oxide's cation at interface 1, in a stack of monoclinic HfO₂(010) between TiN(001) electrodes with 7.5 more O per nm², by the element", "Al in place of the oxide's cation at the interface, for monoclinic HfO₂ between electrodes, by the electrode"], "model": "The clean cell has 304 atoms and an area of 107 Å², with sides of 10.6 and 10.7 Å. It repeats the electrode and the oxide with no vacuum, so it's a shorted capacitor with two interfaces, whose outer planes of metal are 21.9 Å apart. The electrode is 5 atomic planes of rock-salt TiN(001). It's strained by +2.5% and −3.0% in the plane, to fit the oxide, which has r²SCAN's lattice. The oxide has 8 O atoms beyond its formula for each interface. From interface 1 to 2, its planes of 8 cations have 16, 16, 16, 16, 16, 16, 16 and 16 O atoms before, between and after them. The learned potential PET-MAD annealed its faces from 2200 K, with springs that kept the electrode whole and the layers from mixing. r²SCAN took the lowest of 3 such stacks, tried 14 local disturbances on it (none of the last round lowered it by over 0.06 eV), and relaxed its atoms and period. It is one model, and a real interface has many structures.", "method": "Plane-wave PAW DFT, with waves that fade out about a cutoff of 510 eV and end at 561, a shifted 2×2×1 k-mesh and 0.2 eV of Gaussian smearing, extrapolated to none. The meta-GGA r²SCAN relaxed all the atoms. The screened hybrid HSE06, the meta-GGA LAK and the GGA PBEsol are single points on its structures. Each functional's last run had a search for lower electronic states, and a free spin unless a note says otherwise. A hybrid gives the oxide the widest gap of these, and is the least suited to the metal. The learned potential PET-MAD relaxed 25 starts at this site. r²SCAN relaxed 3 of the resulting forms. Before r²SCAN's lowest form was chosen, another learned potential relaxed 64 distortions of the best so far, which gave no new form to try. The lattice is the clean stack's. Every formation energy includes r²SCAN's step to a 4×4×1 mesh, which is +0.02 eV. The oxide's band edges are its bulk's in the same functional, lined up by the potential at its inner atoms. The cell is neutral, so any charge on the defect comes from the electrodes, whose Fermi level sets it. Every value is for this cell's 9.4 × 10¹³ defects per cm², with no correction to a lone defect. Inside the oxide that density favours smaller charges, lowers a positive defect's levels and raises a negative one's. No value has vibrations or temperature.", "known_errors": "Against 10 measured barriers for electrons, in stacks with stoichiometric interfaces, HSE06 was 1.34 eV off on average (42% of their size), mostly too low. That failed our check, as it did no better between like cases than predicting no change. Against 8 measured barriers for electrons, in stacks with oxidised interfaces, HSE06 was 0.80 eV off on average (25% of their size), mostly too low. That failed our check, as it did no better between like cases than predicting no change. A defect's shift of the barrier had the measured sign in 9 of 9 cases in HSE06, as a median over sites, though 7 of those medians were under 0.1 eV. No formation energy or size of a shift was checked. Where this model's barriers differ from a real gate's, a defect inside the oxide can take another charge there, and its energy differs by about its charge times that. In r²SCAN, doubling the cell's area (at one k-point) lowered the formation energies of charged defects inside the oxide by 0.07 to 0.21 eV in HfO₂ (four cases, averaging 3.5% of their mean size) and by 0.4 to 0.5 eV in SiO₂ (three, 23%). It moved two in amorphous Al₂O₃ by −0.1 and +0.7 eV, the second of which had rebuilt the small cell's glass, and two at an interface by up to 0.06 eV. A harder search, from other random starts, agreed within 0.02 eV in 22 of 23 sampled cases, and lowered one O vacancy in a glass by 1.4 eV (23%). Both used only PET-MAD. Further starts from another learned potential lowered 5 of 50 cases by over 0.1 eV, by a median of 0.4 eV (19%) and up to 4.8, and the method says whether this case had those. No search annealed, so a lower form can still be missed, above all in a glass.", "notes": ["In r²SCAN the bonding also changed over 5 Å from the defect (N99–Ti103 and N100–Ti103), which is particular to this model, and the bands' shifts include that dipole.", "The barrier's shift is this form's, and not the defect's in general. In r²SCAN another form, in which no atom has left its site, is 0.17 eV higher, and at this cell's density shifts it by +0.23 eV instead of +0.07."], "conventions": "A formation energy exchanges atoms with fcc Al and hcp Hf. A solid element has its r²SCAN structure and no spin, and a hybrid's energy for a metal is a doubtful zero. Edges and peaks count from the Fermi level, and the near atoms' places from the defect, with z rising through the oxide from interface 1 to 2. The barrier runs from the Fermi level to the oxide's conduction edge. The bands' shift fades towards a far electrode because the two are shorted. The barrier's shift follows that of the bands back to the nearer interface, and a positive one raises the electrode's effective work function. A peak is one in the density of Kohn–Sham states on the oxide's atoms near the defect, between −5 and +2.8 eV, and isn't a charge transition level. An orbital of both spins that lay wholly on those atoms would count as two states.", "the_site_in_the_clean_stack_in_r²SCAN": [{"atom": "Hf130", "bonds_angstrom": ["O 2.04", "O 2.06", "O 2.08", "O 2.09", "O 2.10", "O 2.17", "O 2.35"], "bader_charge": 2.7}], "electron_barrier_of_the_clean_interface_eV": {"HSE06": 2.23, "LAK": 2.04, "r²SCAN": 1.93, "PBEsol": 1.67}, "agreement_of_the_functionals": {"formation_energy": "the same sign in all, with a spread of 0.31 eV, or 13% of its mean size", "shift_of_the_barrier": "the same sign in all, with a spread of 0.04 eV, or 52% of its mean size"}, "relaxed_structure": {"r²SCAN": {"bonds_angstrom": {"Al305": {"O126": 1.82, "O138": 1.82, "O142": 1.86, "O293": 1.87, "O146": 1.87}}, "new_bonds_between_host_atoms_angstrom": {"N99–Ti103": 2.46, "N100–Ti103": 2.25}, "broken_bonds_angstrom": {"N100–Ti112": 2.86}, "largest_move_of_a_host_atom_angstrom": {"within 5 Å": 0.38, "beyond": 0.42}, "near_atoms_angstrom": {"Al305": [0.0, 0.0, 0.0], "O126": [0.87, 0.96, -1.28], "O138": [0.16, 1.57, 0.92], "O142": [-1.28, -0.84, 1.05], "O293": [-0.31, -1.18, -1.41], "O146": [1.27, -0.92, 1.01], "O296": [2.14, -1.24, -1.69], "O124": [-2.61, -0.57, -1.37], "Ti118": [1.0, -0.08, -2.86], "Hf134": [1.66, 2.6, -0.25], "Hf156": [-0.08, -2.31, 2.08], "O292": [-1.92, 1.98, -1.58], "O149": [-2.57, 1.69, 1.33], "O150": [2.89, 1.47, 1.06], "Hf135": [-2.73, -2.08, 0.08], "Hf136": [2.56, -2.37, -0.05], "Ti119": [-1.38, -1.69, -2.8]}}}, "other_minima_without_the_electronic_search": {"r²SCAN": [{"eV_higher": 0.17, "bonded_to": "six O"}]}, "electrons": {"HSE06": {"oxide_edges_nearest_the_defect_in_the_clean_stack_eV": {"valence": -3.45, "conduction": 2.23}, "those_edges_as_the_layer_of_defects_shifts_them_eV": {"valence": -3.36, "conduction": 2.32}, "peaks_that_it_adds_in_that_gap": [{"eV": -2.95, "state": "filled", "states_on_the_near_atoms": 0.5, "mostly_on": ["O292", "O296"]}], "bader_electrons_gained_by_the_electrode": -0.34, "bader_charges": {"Al305": 2.59, "O126": -1.38, "O138": -1.46, "O142": -1.49, "O293": -1.28, "O146": -1.5}, "their_changes_from_the_clean_stack": {"O126": -0.1, "O138": -0.11, "O142": -0.09, "O293": -0.1, "O146": -0.13}, "spin_on_the_near_atoms_muB": 0.0, "shift_of_the_oxide's_bands_eV_by_distance_from_that_interface": {"5 Å": 0.09, "9 Å": 0.07, "12 Å": 0.04, "15 Å": 0.03, "18 Å": 0.01}}, "LAK": {"oxide_edges_nearest_the_defect_in_the_clean_stack_eV": {"valence": -2.76, "conduction": 2.04}, "those_edges_as_the_layer_of_defects_shifts_them_eV": {"valence": -2.7, "conduction": 2.1}, "peaks_that_it_adds_in_that_gap": [{"eV": -2.32, "state": "filled", "states_on_the_near_atoms": 0.5, "mostly_on": ["O292", "O296"]}], "bader_electrons_gained_by_the_electrode": -0.33, "bader_charges": {"Al305": 2.6, "O126": -1.38, "O138": -1.47, "O142": -1.5, "O293": -1.27, "O146": -1.51}, "their_changes_from_the_clean_stack": {"O126": -0.1, "O138": -0.11, "O142": -0.1, "O293": -0.1, "O146": -0.14}, "spin_on_the_near_atoms_muB": 0.0, "shift_of_the_oxide's_bands_eV_by_distance_from_that_interface": {"5 Å": 0.06, "9 Å": 0.05, "12 Å": 0.03, "15 Å": 0.02, "18 Å": 0.01}}, "r²SCAN": {"oxide_edges_nearest_the_defect_in_the_clean_stack_eV": {"valence": -2.65, "conduction": 1.93}, "those_edges_as_the_layer_of_defects_shifts_them_eV": {"valence": -2.59, "conduction": 1.99}, "peaks_that_it_adds_in_that_gap": [{"eV": -2.22, "state": "filled", "states_on_the_near_atoms": 0.5, "mostly_on": ["O292", "O296"]}], "bader_electrons_gained_by_the_electrode": -0.32, "bader_charges": {"Al305": 2.59, "O126": -1.36, "O138": -1.45, "O142": -1.48, "O293": -1.25, "O146": -1.49}, "their_changes_from_the_clean_stack": {"O126": -0.1, "O138": -0.11, "O142": -0.1, "O293": -0.11, "O146": -0.14}, "spin_on_the_near_atoms_muB": 0.0, "shift_of_the_oxide's_bands_eV_by_distance_from_that_interface": {"5 Å": 0.06, "9 Å": 0.05, "12 Å": 0.03, "15 Å": 0.02, "18 Å": 0.01}}, "PBEsol": {"oxide_edges_nearest_the_defect_in_the_clean_stack_eV": {"valence": -2.3, "conduction": 1.67}, "those_edges_as_the_layer_of_defects_shifts_them_eV": {"valence": -2.25, "conduction": 1.73}, "peaks_that_it_adds_in_that_gap": [{"eV": -1.91, "state": "filled", "states_on_the_near_atoms": 0.5, "mostly_on": ["O292", "O296"]}], "bader_electrons_gained_by_the_electrode": -0.3, "bader_charges": {"Al305": 2.54, "O126": -1.31, "O138": -1.4, "O142": -1.43, "O293": -1.21, "O146": -1.44}, "their_changes_from_the_clean_stack": {"O126": -0.11, "O138": -0.12, "O142": -0.1, "O293": -0.11, "O146": -0.15}, "spin_on_the_near_atoms_muB": 0.0, "shift_of_the_oxide's_bands_eV_by_distance_from_that_interface": {"5 Å": 0.05, "9 Å": 0.04, "12 Å": 0.02, "15 Å": 0.02, "18 Å": 0.01}}}, "run_times": ["search of the defect's forms with the learned potential PET-MAD (304 atoms): 365 s on 16 vCPUs (AMD EPYC).", "relaxation with r²SCAN, 4 runs (304 atoms): 142 to 1,836 s each on 16 vCPUs (AMD EPYC, Intel Xeon).", "single point with r²SCAN, 4 runs (304 atoms): 328 to 2,728 s each on 32 vCPUs (AMD EPYC, Intel Xeon).", "relaxations with a learned potential, and not DFT (304 atoms): 17 s on one shared H100.", "relaxation with r²SCAN (304 atoms): 29 s on one H100.", "single point with HSE06 (304 atoms): 545 s on one H200.", "single point with HSE06 (304 atoms): 487 s on one H100.", "single point with LAK, 2 runs (304 atoms): 719 to 1,021 s each on 32 vCPUs (AMD EPYC).", "single point with PBEsol, 2 runs (304 atoms): 434 to 1,761 s each on 32 vCPUs (AMD EPYC, AMD EPYC 9755)."]}